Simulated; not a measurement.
{"property": "XPS core-level shifts at a defect", "host": "bixbyite Y₂O₃", "formula": "Y2O3", "space_group": "Ia-3", "defect": "Si on a site of Y next to a vacancy of O", "symbol": "Si_Y–v_O(-3)", "charge": -3, "series": ["Core-level shifts of Si in bixbyite Y₂O₃", "Core-level shifts of the host's atoms around a guest on a site of Y next to a vacancy of O in bixbyite Y₂O₃"], "method": "Every value is calculated by DFT, and not measured, in the plane-wave PAW program VASP 6.6.1. The cell has 160 sites, on a lattice from r²SCAN in our DFT code, with one mean-value k-point, a cutoff of 410 eV and the PAW files O, Si_GW and Y_sv. The start is the lowest state of this charge in an earlier search of many sites, shapes and spins, in r²SCAN and HSE06. Its relaxation is in the meta-GGA r²SCAN, as a closed shell. That state's bonds, charges and core levels are used to choose at most three atoms, within 5.5 Å of the defect. On that structure, r²SCAN, the screened hybrid HSE06 and the GGA PBEsol give each one's binding energy as the difference of two total energies (ΔSCF), without and with a whole core hole. Its electron leaves the cell, the valence electrons relax, and the atoms and the other core electrons are held. The hole has no spin, and there is no spin–orbit coupling. Such an energy holds a constant of the PAW file, so only its shift is given, from a reference in the same supercell. Our own code aligns each cell with the perfect one by its far atoms' core levels, and takes out the potential of a charged defect's images, as Kumagai and Oba's point charges (Phys. Rev. B 89, 195205) in the crystal's calculated static permittivity. Bader charges are from critic2, with the smooth valence density summed in the whole density's basins, so they can differ from all-electron ones. The warm-ups start from neutral atoms' density, which in a charged cell draws a harmless warning from VASP's mixer (BRMIX).", "definitions": "A positive shift is to a higher binding energy. It's that between two peaks of one sample, with one Fermi level, in the limit of few defects. A defect that moves the Fermi level also moves all the peaks together, which isn't counted. A charged defect's own potential is counted, with no screening by free carriers or by a nearby defect of the other sign. The initial-state part is from the Kohn–Sham core level in the ground state, and the screening part is the rest, which is negative where the electrons screen the hole better than at the reference. The final state is the one that an SCF with a closed shell reached, and there are no satellites, widths or intensities. Few atoms lie beside a dilute defect, so a shift doesn't show that its peak could be seen. A small v is a vacancy.", "lab_check": "This method missed its lab check, whose mark was a mean miss of 25%. On 36 shifts of a host's atom with one or two known bonds changed, r²SCAN's mean miss was 0.63 eV, or 56% of the measured shifts' mean size (59% in HSE06 and 52% in PBEsol). Of the 34 that were measured at 0.3 eV or more, it gave 33 the right sign and 1 almost no shift, but it gave the smaller shift of Si–H in silicon the wrong sign. All are lines of O, C, Si, Ge or As, so no metal's line was checked, and none was measured at a lone defect in a bulk crystal. They are of the same bond at a surface, at an interface or in a film, where its strain, screening and charge differ. Our shift was too large in 13 of the 14 where our defect was charged (mostly O–H), and too small in 15 of the 22 where it was neutral. On 6 shifts between two forms of a guest, mostly in heavily doped or implanted samples, r²SCAN's mean miss was 2.55 eV (89%), with every sign right. Most of that miss is from two shifts in SiO₂ between forms of opposite charge, which it made about 2.5 times too large.", "known_error": "In our tests in r²SCAN, a cell about twice as large moved 35 shifts at 16 charged defects by a mean 0.02 eV (1.5% of their mean size) and at most 0.08, and 12 shifts at 6 neutral ones by a mean 0.04 eV (6%) and at most 0.15, at a deep defect in silicon. A cutoff of 600 eV with harder PAW files for the light elements moved 20 shifts by a mean 0.01 eV (0.7%). Like atoms' core levels in the perfect cells differ by up to 0.04 eV, and mostly by under 0.01, so a shift of under 0.1 eV means little. Searching 61 defects again, with three times the random moves, found a lower state at 7 of their 183 stable charges (4%).", "notes": ["In our tests on a few gas molecules, the frozen core of this PAW file for Si made Si 2p shifts about 10% larger than all-electron ΔSCF's in PySCF with bonds to F or Cl, and about 20% with bonds to O."], "lines": [{"line": "Si 2p", "atom": "Si1", "which": "the defect's own Si", "neighbours_in_r²SCAN": "1 O at 1.77 Å and 4 Y at 2.82 to 2.99 Å", "Bader_charge_in_r²SCAN_e": -0.74, "against": "the line of Si_Y(+1) in the same crystal", "shift_eV": {"r²SCAN": -5.27, "HSE06": -5.23, "PBEsol": -4.62}, "agreement_between_methods": "The three methods agree on the sign. They span 0.65 eV, or 13% of their mean size.", "parts_in_r²SCAN_eV": {"initial_state": -3.75, "screening": -1.52}, "alignment_and_images_included_in_r²SCAN_eV": -0.94, "reference_sites_in_r²SCAN": [{"neighbours": "4 O at 1.69 Å", "Bader_charge_e": 3.16}]}, {"line": "O 1s", "atom": "O2", "which": "the O whose bonds the defect changes most, or one of several such, which is on or near a site of its own, 1.8 Å from the nearest part of the defect", "neighbours_in_r²SCAN": "1 Si at 1.77 Å and 3 Y at 2.23 to 2.35 Å", "Bader_charge_in_r²SCAN_e": -1.58, "against": "the line of O in the perfect crystal", "shift_eV": {"r²SCAN": -0.23, "HSE06": -0.28, "PBEsol": -0.18}, "agreement_between_methods": "The three methods agree on the sign. They span 0.10 eV, or 43% of their mean size.", "parts_in_r²SCAN_eV": {"initial_state": -0.15, "screening": -0.08}, "alignment_and_images_included_in_r²SCAN_eV": -0.7, "reference_sites_in_r²SCAN": [{"neighbours": "4 Y at 2.25 to 2.33 Å", "Bader_charge_e": -1.47}]}, {"line": "Y 3d", "atom": "Y5", "which": "the Y whose bonds the defect changes most, or one of several such, which is on or near a site of its own, 2.4 Å from the nearest part of the defect", "neighbours_in_r²SCAN": "5 O at 2.28 to 2.34 Å and 1 Si at 2.82 Å", "Bader_charge_in_r²SCAN_e": 2.05, "against": "the line of Y on the same kind of site in the perfect crystal", "shift_eV": {"r²SCAN": -1.49, "HSE06": -1.53, "PBEsol": -1.43}, "shift_from_the_mean_line_of_all_its_sites_eV": {"r²SCAN": -1.41, "HSE06": -1.45, "PBEsol": -1.36}, "agreement_between_methods": "The three methods agree on the sign. They span 0.10 eV, or 7% of their mean size.", "parts_in_r²SCAN_eV": {"initial_state": -0.81, "screening": -0.68}, "alignment_and_images_included_in_r²SCAN_eV": -0.69, "reference_sites_in_r²SCAN": [{"is_this_atom's": true, "share": 0.25, "neighbours": "6 O at 2.28 Å", "Bader_charge_e": 2.21, "shift_from_the_mean_eV": 0.08}, {"share": 0.75, "neighbours": "6 O at 2.25 to 2.33 Å", "Bader_charge_e": 2.2, "shift_from_the_mean_eV": -0.03}]}], "structure_in_r²SCAN": {"shape": "One Si lies between the sites, with 1 O at 1.77 Å and 4 Y at 2.82 to 2.99 Å. A 6-fold site of Y is empty, 1.68 Å from the Si. A 4-fold site of O is empty, 1.35 Å from the Si. The two empty sites are 2.25 Å apart. The empty site of Y is of kind 2 of 2, which has 6 O at 2.25 to 2.33 Å in the perfect crystal.", "largest_force_eV_per_Å": 0.02, "triplet_above_the_closed_shell_at_this_structure_and_k_point_eV": 0.81, "nearest_and_most_shifted_atoms": {"columns": "atom, x, y and z (Å from the defect's middle), Bader charge (e), and initial-state shift (eV; O 1s, Si 2p and Y 3d) from its own site in the perfect crystal, or for one of the defect's own atoms from its reference", "rows": ["Si1 0.573 0.255 -0.278 -0.74 -3.75", "O2 0.316 1.405 -1.601 -1.58 -0.15", "Y3 -0.835 -1.852 2.124 +2.12 -0.58", "Y4 1.949 -2.256 -0.227 +2.07 -0.74", "Y5 1.949 0.544 2.169 +2.05 -0.81", "O6 -2.176 -1.173 -2.354 -1.42 -1.53", "O7 -2.609 -1.316 1.009 -1.44 -1.26", "O8 -2.189 1.978 1.464 -1.42 -1.53", "O9 -2.593 2.118 -1.900 -1.44 -1.34", "O10 0.859 -1.049 3.486 -1.49 -0.62", "O11 0.417 -3.454 1.138 -1.49 -0.56", "O12 3.347 -0.987 1.207 -1.48 -0.56", "Y13 1.854 0.247 -2.950 +2.12 -0.66", "Y14 1.849 2.933 -0.695 +2.14 -0.58", "O15 3.175 -1.297 -1.770 -1.46 -0.87", "O16 3.172 2.073 0.892 -1.46 -0.91", "Y17 -3.413 0.421 -3.038 +2.19 -1.08", "Y18 -3.382 2.995 -0.080 +2.19 -0.94", "Y19 -3.429 0.388 2.155 +2.19 -1.07"]}, "references": {"Si_Y(+1)": "One Si lies 0.36 Å from a 6-fold site of Y, with 4 O at 1.69 Å. The site of Y that holds Si is of kind 2 of 2, which has 6 O at 2.25 to 2.33 Å in the perfect crystal."}, "primitive_cell_Å": ["5.3045 5.3045 5.3045", "5.3045 -5.3045 -5.3045", "-5.3045 5.3045 -5.3045"], "supercell_matrix": [[-1, 1, 0], [0, -1, 1], [1, 2, 1]], "nearest_image_Å": 15}, "run_times": ["r²SCAN relaxation in VASP, with core levels and a triplet's single point, 2 runs (159 to 160 atoms): 1,004 to 1,591 s each on 16 vCPUs (AMD EPYC, Intel Xeon).", "r²SCAN relaxation of the perfect cell in VASP, with core levels and Bader charges (160 atoms): 566 s on 16 vCPUs (AMD EPYC).", "r²SCAN single point in VASP, and its Bader charges in critic2, 3 runs (159 to 160 atoms): 476 to 779 s each on 16 vCPUs (AMD EPYC, Intel Xeon).", "r²SCAN single points without a core hole and with each, in VASP, from a semilocal warm-up, 4 runs (159 to 160 atoms): 598 to 3,636 s each on 16 vCPUs (AMD EPYC, Intel Xeon).", "HSE06 single point without a core hole, in VASP, from a semilocal warm-up, 3 runs (159 to 160 atoms): 3,555 to 4,170 s each on 16 vCPUs (AMD EPYC).", "HSE06 single point with a core hole, in VASP, from a semilocal warm-up, 7 runs (159 to 160 atoms): 2,940 to 4,084 s each on 16 vCPUs (AMD EPYC, Intel Xeon).", "PBEsol single points without a core hole and with each, in VASP, from a semilocal warm-up, 4 runs (159 to 160 atoms): 494 to 1,552 s each on 16 vCPUs (AMD EPYC, Intel Xeon).", "PBEsol single point without a core hole, in VASP, from a semilocal warm-up (160 atoms): 256 s on 16 vCPUs (AMD EPYC)."]}